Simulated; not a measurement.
{"formula": "Mn6FePt", "space_group": "P4/mmm", "property": "plasma frequency and Fermi velocity", "method": {"name": "r²SCAN", "program": "The DFT code and BoltzTraP2 26.3.1", "known_error": "In our tests on 28 metals, its plasma frequencies missed the measured ones by 13% in the median and were mostly too high, most of all in the magnets Fe and FeSn, at 1.7 and 2.6 times the measured."}, "notes": ["BoltzTraP2 interpolated the bands from 180 irreducible k-points. The sums over the Fermi surface are at 300 K, without spin–orbit coupling. The plasma frequency is Drude's, unscreened. All electrons are taken to have one mean free path λ, which isn't calculated. Correlations that make electrons heavier are left out.", "These are the figures of the magnetic order that is given, and can change much with that order.", "The remaining notes are on the crystal's structure and ground state.", "r²SCAN puts the magnetic metals Cr, Fe and Co too low in energy beside many of their compounds, so one that has been made can seem unstable, most of all where that element is among its competing phases.", "r²SCAN can give a metal moments that are too large, or that the real one lacks, and can choose the wrong order.", "r²SCAN's large moments on Mn made several metals' volumes over 5% too large in our tests."], "caution": "The crystal's structure or ground state is in some doubt; see the notes after the results.", "structure": {"cell": {"a": 3.744, "c": 8.001}, "sites": [["Mn", "1a", 0, 0, 0], ["Mn", "1b", 0, 0, 0.5], ["Mn", "4i", 0, 0.5, 0.2486], ["Fe", "1c", 0.5, 0.5, 0], ["Pt", "1d", 0.5, 0.5, 0.5]], "relaxed_in": "r²SCAN", "starting_structure": "a calculated one from the Alexandria database"}, "values": {"plasma_frequency_eV": 3.69, "rms_fermi_velocity_1e5_m_per_s": 3.63, "resistivity_times_mean_free_path_1e-16_ohm_m2": 15.3, "lowest_plasma_frequency_eV": 3.55, "highest_plasma_frequency_eV": 3.75, "resistivity_times_mean_free_path_along_best_axis_1e-16_ohm_m2": 14.3, "resistivity_times_mean_free_path_along_worst_axis_1e-16_ohm_m2": 18.1, "spin_polarisation_of_current_percent": 31}, "ground_state": {"method": "r²SCAN", "program": "dft", "energy_above_hull_meV_per_atom": 45, "magnetic_order": "ferrimagnetic", "kind_of_order_is_decided_in_this_method": false}, "notes_on_the_results": {"notes": ["The plasma frequency is 3.75 eV in the ab plane and 3.55 along c, with a root mean square of 3.69.", "The resistivity times λ is 14.3 × 10⁻¹⁶ Ω m² in the ab plane and 18.1 along c, with a harmonic mean of 15.3.", "The mean plasma frequency is 2.99 eV for the majority spin and 2.16 eV for the minority spin, which add in squares. In these sums the two spins have 0.17 and 0.38 states per eV and atom, with root-mean-square velocities of 5.25 and 2.57 × 10⁵ m/s. With one relaxation time, the current's spin polarisation is 31%, in favour of the majority spin.", "The remaining notes are on the crystal's structure and ground state.", "The magnetic order is undecided, since the lowest states are too close to rank with confidence.", "A non-collinear magnetic order, of which none was calculated, is likely to be lower."]}, "run_times": {"this_property": ["r²SCAN single point with band energies, 3 runs (8 atoms, 800 k-points, spin-polarised): from 18 s (bands at 75 k-points) to 23 s (bands at 180 k-points) on 16 vCPUs (AMD EPYC), summing to 61 s.", "BoltzTraP2, band interpolation and Boltzmann transport, 2 runs (8 atoms, 12 bands): 8 s (75 irreducible k-points) and 9 s (180 irreducible k-points) on 4 vCPUs (Intel Xeon).", "Together these used 17 vCPU-minutes."]}}